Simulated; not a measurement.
{"property": "capture of carriers at a defect's level", "host": "bixbyite In₂O₃", "formula": "In2O3", "space_group": "Ia-3", "defect": "Al on a site of In next to N on a site of O", "symbol": "Al_In–N_O", "level": "(+3/+2)", "lies_on": "site 2 of In's 2 kinds (6 O at a mean 2.19 Å in the crystal)", "method": "Every value is calculated by DFT, and not measured, in our plane-wave PAW DFT code. Each is under its method's name: the screened hybrid HSE06; DD-r²SCAN, which is r²SCAN with a share of 1/ε∞ = 0.232 of unscreened exact exchange; the middle-range hybrid HISS; or plain r²SCAN, whose gap is too narrow. The cell has 160 sites, on r²SCAN's lattice, with one mean-value k-point and smooth cutoffs centred on 510 eV (HSE06 and HISS) and 540 eV (DD-r²SCAN and r²SCAN). Each charge's start came from a search of many sites, shapes and spins in r²SCAN and HSE06, on an earlier build. HSE06 relaxed those starts. To find two states that a downhill path joins, one charge's structure is then given the other charge and relaxed. Each method relaxed both states at those spins, and followed each along the line through the minima, with closed shells kept unpolarised. Lower electronic states were searched for at both minima's structures, and not at the other points. The points take a looser SCF tolerance than the default, which moved a test's energy by under 0.2 meV. Where the carrier leaves its orbital on the defect, the difference of the two curves is extended as a straight line. Levels have Kumagai and Oba's correction (Phys. Rev. B 89, 195205), and count from that method's own band edges. The ions beyond the cell are added, as a second vibration that a point charge displaces, to the relaxation energies, Huang–Rhys factors, light, barriers and cross-sections. Cross-sections follow Alkauskas, Yan and Van de Walle (Phys. Rev. B 90, 075202), on each method's anharmonic curves. All take HSE06's electron–phonon coupling with the bands within 26 meV of the edge, uncorrected for the cell's charge, and a point charge's Sommerfeld factor at HSE06's harmonic mean mass. That analysis is by our own code. There is no spin–orbit coupling, dispersion term, vibrational entropy or narrowing of the gap by vibrations.", "lab_check": {"result": "This kind missed most of the marks that were set before it was compared with measurements. Only its levels passed. The figures are HSE06's, mostly for Si, Ge and GaN, and no gate oxide or silicon nitride was checked.", "levels": "Passed in HSE06 and DD-r²SCAN, and missed in the other two. 55 of 57 were found, and missed by 0.13 eV on average (10% of the gap), and by up to 0.67. DD-r²SCAN's missed by 0.13, HISS's by 0.18 and r²SCAN's by 0.28. Differences within a host missed by 0.14 eV, which is 90% of their mean size, though those over 0.2 eV had the right sign in 93% of pairs. The only three in oxides (Ga₂O₃ and ZnO) were all about 0.4 eV too shallow (34 to 71% of their depth). HSE06's gaps of GaN and AlN are 8% too narrow, and the other hybrids' 5 to 16% too wide. Oxides' gaps may be further off.", "relaxation_energies": "Missed. 20 were too large by 0.17 eV on average (53% of the measured mean), as an offset and not a factor, and the other hybrids' were larger still. In GaN about 0.07 eV of that comes from how the measured ones are defined. Changes within a host were good to 28%, and those over 0.1 eV had the right sign in 96% of pairs. Ten phonon energies were 37% too low, largely as they leave out the ions beyond the cell.", "light": "Missed. All 16 energies were too low, by 0.45 eV on average (17%; DD-r²SCAN's missed by 12% and HISS's by 11%) and by up to 1.3 in ZnO, though changes over 0.2 eV within a host all had the right sign. Ten widths in GaN were within 11% on average, but their order was unreliable.", "cross_sections": "Missed badly. 30 of 44 got a value. The 16 that release under three times their relaxation energy were off by a median factor of 10, and by up to 10⁵. The other 14 were off by a median factor of about 6,000, and by up to 10¹⁰ or more, nearly all too low, as were all 7 at attractive centres.", "barriers": "Missed. The cross-sections' own had a value for only 11, which missed by 0.02 eV on average, or as much as their size. Of the 16 classical barriers on the curves, 8 were under 0.1 eV, and the rest were 0.12 to 2.3 eV. So a high barrier or a small cross-section here doesn't show that the real capture is slow."}, "known_error": "A random sample, of 69 levels of 25 defects, was repeated in HSE06 in a cell about twice as large, at one k-point. In gaps over 2 eV the levels moved by 0.3% of the gap on average, the relaxation energies by 1.5% of their mean and the barriers by 5% of theirs. In narrower gaps those were 1.3%, 7% and 27%, the last mostly in a few cases. Cross-sections typically moved under twofold, but at worst by over 10⁵ (in Ge). By the later, fuller set of those repeats, about one in nine distances between the minima, and one in seven Huang–Rhys factors, moved by 10% or more. Searching 26 crossings in all coordinates changed their barriers by about 20% of their mean, and lowered 5 by over 0.1 eV. In a small cell, VASP's HSE06 repeated 172 sums of the two relaxation energies to 0.3% of their mean in the wider gaps, and to 0.5% in the narrower. In one more it ended in another electronic state, and was 55% higher. A barrier that rests on an extended curve is rough. Searching 61 defects again, with three times the random moves, found a lower state at 7 of their 183 stable charges (4%).", "definitions": "Q is the mass-weighted distance along the straight line from the higher charge's minimum (x = 0) to the lower's (x = 1). A charge's relaxation energy is its energy at the other's structure above its own minimum. Its phonon energy is from the cell's curvature along Q about that minimum, and its Huang–Rhys factor counts the phonons in its relaxation. A barrier on the curves is the least classical energy at which the two states meet, with the carrier at its band's edge. Tunnelling or a crossing off the line can make a real activation energy far lower, and a repulsive centre's field adds to it. Marcus's is (released − λ)²/4λ, for the mean relaxation energy λ, where the two are within twofold. A capture is inverted if it releases more than the final charge's relaxation energy. Light's energies are vertical ones, between the level and that band's edge. They're given where they lie in the gap and both charges keep the carrier on the defect, and don't show that it glows. A width is at half height, for a Gaussian. It takes one vibration along the line for all those in the cell, and so is narrower than they would give wherever soft and stiff ones both take part. A cross-section is for direct capture by many phonons alone, into one final structure, and is the coefficient over √(3kT/m), with the density-of-states mass. It leaves out capture through excited or hydrogen-like states, other vibrations, Auger capture and light, so a real one can be far larger. The carrier is taken to be in its band, though many oxides trap holes by themselves. A host's atom between the sites, with an empty site beside it, has sometimes just swung aside by about 1 Å, with its bonds whole. A small v is a vacancy.", "notes_with_values_in_HSE06_unless_they_name_another_method": ["In this host HSE06 traps a hole with no defect, about 0.12 eV from its band's edge. So a defect binds one only by as much as its level is deeper than that.", "Some of these results are doubtful; see the notes after them."], "band_gap_eV": {"HSE06": 2.6, "DD-r²SCAN": 3.52, "HISS": 3.55, "r²SCAN": 1.67}, "level_above_valence_band_eV": {"HSE06": 1.54, "DD-r²SCAN": 2.07, "HISS": 2.06, "r²SCAN": 0.78}, "distance_between_the_minima_u½Å": {"HSE06": 2.79, "DD-r²SCAN": 2.82, "HISS": 2.82, "r²SCAN": 2.82}, "longest_move_of_an_atom_Å": {"HSE06": 0.16, "DD-r²SCAN": 0.16, "HISS": 0.17, "r²SCAN": 0.16}, "part_of_each_relaxation_energy_from_ions_beyond_the_cell_eV": 0.22, "states": [{"charge": 3, "net_spin_μB": 2, "structure_in_HSE06": "One O lies between the sites, with 1 N at 1.25 Å, 1 Al at 1.92 Å, 7 O at 2.83 to 3.35 Å and 3 In at 3.02 to 3.32 Å. One Al lies 0.59 Å from a 6-fold site of In, with 5 O at 1.82 to 1.92 Å. One N lies 0.59 Å from a 4-fold site of O, with 1 O at 1.25 Å and 2 In at 2.43 to 2.49 Å. A 4-fold site of O is empty, 1.25 Å from the O, 2.57 Å from the Al and 2.41 Å from the N. Only an atom's twelve nearest neighbours are counted, and others may be as near as the last.", "relaxation_energy_eV": {"HSE06": 1.22, "DD-r²SCAN": 1.31, "HISS": 1.4, "r²SCAN": 1.03}, "phonon_energy_meV": {"HSE06": 34, "DD-r²SCAN": 35, "HISS": 36, "r²SCAN": 32}, "Huang_Rhys_factor": {"HSE06": 33.0, "DD-r²SCAN": 34.0, "HISS": 36.0, "r²SCAN": 29.0}}, {"charge": 2, "net_spin_μB": 1, "structure_in_HSE06": "One O lies between the sites, with 1 N at 1.36 Å, 1 Al at 1.84 Å, 6 O at 2.88 to 3.17 Å and 4 In at 2.89 to 3.19 Å. One Al lies 0.44 Å from a 6-fold site of In, with 5 O at 1.84 to 1.95 Å. One N lies 0.54 Å from a 4-fold site of O, with 1 O at 1.36 Å and 2 In at 2.24 Å. A 4-fold site of O is empty, 1.23 Å from the O, 2.44 Å from the Al and 2.52 Å from the N. Only an atom's twelve nearest neighbours are counted, and others may be as near as the last.", "relaxation_is_a_rough_one_from_an_extended_curve_in": "HSE06, DD-r²SCAN and r²SCAN", "relaxation_energy_eV": {"HSE06": 1.31, "DD-r²SCAN": 1.39, "HISS": 1.47, "r²SCAN": 1.04}, "phonon_energy_meV": {"HSE06": 35, "DD-r²SCAN": 36, "HISS": 37, "r²SCAN": 32}, "Huang_Rhys_factor": {"HSE06": 34.0, "DD-r²SCAN": 36.0, "HISS": 37.0, "r²SCAN": 29.0}}], "electron_capture": {"reaction": "Al_In–N_O(+3) + e⁻ → Al_In–N_O(+2)", "centre": "attractive", "energy_released_eV": {"HSE06": 1.06, "DD-r²SCAN": 1.45, "HISS": 1.48, "r²SCAN": 0.89}, "barrier_rests_on_an_extended_curve_in": "HSE06, DD-r²SCAN and r²SCAN", "barrier_on_the_curves_eV": {"HSE06": 0.01, "DD-r²SCAN": 0.0, "HISS": 0.0, "r²SCAN": 0.01}, "Marcus's_barrier_eV": {"HSE06": 0.01, "DD-r²SCAN": 0.0, "HISS": 0.0, "r²SCAN": 0.01}, "absorbed_light_that_frees_the_carrier_eV": {"HSE06": 2.28, "DD-r²SCAN": 2.76, "HISS": 2.88}, "direct_multiphonon_cross_section_at_300_K_cm²": {"HSE06": 3e-14, "DD-r²SCAN": 5.1e-14, "HISS": 5e-14, "r²SCAN": 4.7e-14}, "its_range_among_the_hybrids_in_decades": 0.2, "in_HSE06": {"coupling_eV_per_u½Å": 0.016, "coupling_taken_at": "Al_In–N_O(+2)", "Sommerfeld_factor_at_300_K": 22.0, "coefficient_at_300_K_cm³_per_s": 7.4e-07, "cross_section_cm²": {"150 K": 6.3e-14, "450 K": 1.8e-14}, "its_activation_energy_near_300_K_eV": -0.03}}, "hole_capture": {"reaction": "Al_In–N_O(+2) + h⁺ → Al_In–N_O(+3)", "centre": "repulsive", "energy_released_eV": {"HSE06": 1.54, "DD-r²SCAN": 2.07, "HISS": 2.06, "r²SCAN": 0.78}, "barrier_on_the_curves_eV": {"HSE06": 0.03, "r²SCAN": 0.02}, "Marcus's_barrier_eV": {"HSE06": 0.02, "DD-r²SCAN": 0.1, "HISS": 0.07, "r²SCAN": 0.02}, "emitted_light_eV": {"HSE06": 0.32, "DD-r²SCAN": 0.76, "HISS": 0.67}, "its_width_at_0_K_eV": {"DD-r²SCAN": 0.51}, "absorbed_light_that_frees_the_carrier_eV": {"HISS": 3.53}, "doubts_on_the_cross_section": "In HSE06 the curves cross close to the minimum at which the coupling was taken, where a coupling that is linear in the move vanishes, so the cross-section may be off tenfold or more, mostly by being too small. A point charge overstates the repulsion of so heavy or weakly screened a carrier.", "direct_multiphonon_cross_section_at_300_K_cm²": {"HSE06": "under 1e-24", "DD-r²SCAN": "under 1e-24", "HISS": "under 1e-24"}, "in_HSE06": {"coupling_eV_per_u½Å": 0.0097, "coupling_taken_at": "Al_In–N_O(+2)", "Sommerfeld_factor_at_300_K": 2.3e-10}}, "agreement_between_methods": {"the_level_lies": {"in the gap's upper half": "HSE06, DD-r²SCAN and HISS", "in the gap's lower half": "r²SCAN"}, "the_lower_barrier_on_the_curves_is": {"neither, within 0.05 eV or both too high": "HSE06 and r²SCAN", "the electron's": "DD-r²SCAN and HISS"}, "the_electron's_capture_is": {"not inverted": "HSE06 and r²SCAN", "inverted": "DD-r²SCAN and HISS"}, "the_hole's_capture_is": {"inverted": "HSE06, DD-r²SCAN and HISS", "not inverted": "r²SCAN"}, "range_of_λ_among_the_hybrids_as_percent_of_its_mean": 12}, "atoms_in_HSE06": {"orbital_that_takes_the_carrier": "By Löwdin's projections at x = 0.5 and one k-point, which can make like atoms differ, it has 47% on N1 (mostly p) and 25% on O1 (mostly p), and 1% on the half of the atoms that is furthest from the defect.", "bonds_and_near_distances_that_change_most_Å_from_+3_to_+2": ["In5–N1 2.486 → 2.241", "In3–N1 2.433 → 2.239", "O1–N1 1.247 → 1.360", "O1–Al1 1.917 → 1.843", "In5–O9 2.113 → 2.170", "O8–In6 2.233 → 2.179"], "columns": "atom | place at x = 0, in Å from the defect's middle | move to x = 1, in Å | moments at x = 0 and 1, in μB | Bader charges likewise", "nearest_atoms": ["Al1 | -1.59 -0.12 0.13 | 0.16 0.00 0.00 | 0.03 0.02 | 2.57 2.57", "N1 | 0.74 -0.75 0.85 | 0.10 -0.09 0.06 | 1.14 0.65 | -0.10 -0.50", "O1 | 0.31 0.04 -0.02 | 0.08 -0.02 -0.03 | 0.52 0.18 | -0.78 -0.96", "O2 | -2.10 1.22 -1.00 | 0.04 -0.01 0.01 | 0.00 0.00 | -1.45 -1.44", "O3 | -2.08 -1.47 1.27 | 0.04 0.01 -0.01 | 0.02 0.02 | -1.45 -1.44", "O4 | -1.78 -1.36 -1.30 | 0.01 -0.02 -0.01 | 0.01 0.00 | -1.43 -1.42", "O5 | -1.78 1.09 1.59 | 0.01 0.01 0.01 | 0.00 0.00 | -1.43 -1.42", "In1 | -0.73 2.11 -2.46 | 0.01 -0.01 0.00 | 0.00 0.00 | 1.94 1.94", "In2 | 2.01 -0.20 -2.50 | -0.03 -0.02 0.05 | 0.01 0.00 | 1.94 1.95", "In3 | 2.02 -0.12 2.82 | -0.09 0.02 -0.10 | 0.05 0.02 | 1.96 1.94", "In4 | 2.04 2.54 -0.07 | -0.03 -0.04 -0.01 | 0.01 0.01 | 1.95 1.95", "In5 | 2.04 -2.82 0.42 | -0.09 0.10 0.01 | 0.04 0.01 | 1.96 1.94", "O6 | 0.49 3.38 -1.33 | 0.00 0.01 -0.01 | 0.00 0.00 | -1.30 -1.30", "O7 | 3.14 1.21 -1.37 | 0.01 -0.01 -0.01 | 0.00 0.00 | -1.29 -1.29", "O8 | 2.88 -1.56 -1.07 | 0.05 -0.01 -0.02 | 0.01 0.00 | -1.30 -1.30", "O9 | 3.27 -4.30 1.30 | -0.03 0.04 -0.03 | 0.00 0.00 | -1.30 -1.31", "In6 | 4.47 -2.37 -2.41 | 0.00 0.00 0.00 | 0.00 0.00 | 1.98 1.98"]}, "curves_in_HSE06": {"columns": "x | Q in u½Å | the cell's energy in eV above its own minimum, of Al_In–N_O(+3) | of Al_In–N_O(+2). Brackets mark a point that the curve leaves out, as one charge's electrons are changing their state there or before it, and a dash one that wasn't obtained.", "points": ["-1.47 | -4.10 | 2.613 | (3.519)", "-1.10 | -3.06 | 1.413 | (2.328)", "-0.73 | -2.04 | 0.611 | (1.534)", "-0.37 | -1.02 | 0.148 | (1.077)", "0.00 | 0.00 | 0.000 | (0.924)", "0.25 | 0.70 | 0.066 | 0.619", "0.50 | 1.40 | 0.260 | 0.278", "0.75 | 2.09 | 0.574 | 0.070", "1.00 | 2.79 | 0.999 | 0.000", "1.35 | 3.78 | 1.767 | 0.145", "1.72 | 4.79 | (2.682) | 0.608", "2.08 | 5.80 | – | 1.409", "2.45 | 6.84 | – | 2.609"]}, "host_crystal": {"primitive_cell_Å": ["5.0785 5.0785 5.0785", "5.0785 -5.0785 -5.0785", "-5.0785 5.0785 -5.0785"], "supercell_matrix": [[-1, 1, 0], [-1, -1, -2], [-1, -2, -1]], "nearest_image_Å": 14.4, "means_over_directions_in_r²SCAN": {"optical_permittivity": 4.31, "static_permittivity": 10.5, "mean_longitudinal_optical_phonon_meV": 70}, "masses_of_one_band_and_valley_in_HSE06": {"electron": {"density_of_states": 0.22, "harmonic_mean": 0.22}, "hole": {"density_of_states": 5.0, "harmonic_mean": 4.4}}}, "notes_on_the_results": {"notes_with_values_in_HSE06_unless_they_name_another_method": ["This Al_In–N_O(+2) lies 0.10 eV above the lowest that was found at that charge, and so is metastable. The level between the two charges' lowest states is at 1.44 eV from the valence band's edge."]}, "run_times": ["HSE06 relaxation and search for lower electronic states in our DFT code, 4 runs (160 atoms): 29 to 50 s each on one H100.", "HSE06 in our DFT code: both charges' relaxations, the points of both curves, and the searches for lower electronic states (160 atoms): 306 s on one H100.", "HSE06 relaxation of the perfect supercell, and band edges in the primitive cell, in our DFT code (160 atoms): 18 s on one H200.", "HSE06 electron–phonon couplings with the band edges in our DFT code (160 atoms): 163 s on one H100.", "DD-r²SCAN in our DFT code: both charges' relaxations, the points of both curves, and the searches for lower electronic states (160 atoms): 388 s on one H100.", "DD-r²SCAN relaxation of the perfect supercell, and band edges in the primitive cell, in our DFT code (160 atoms): 17 s on one H100.", "HISS in our DFT code: both charges' relaxations, the points of both curves, and the searches for lower electronic states (160 atoms): 341 s on one H100.", "HISS relaxation of the perfect supercell, and band edges in the primitive cell, in our DFT code (160 atoms): 38 s on one H200.", "r²SCAN in our DFT code: both charges' relaxations, the points of both curves, and the searches for lower electronic states (160 atoms): 1,424 s on 32 vCPUs (Intel Xeon 6975P-C).", "r²SCAN relaxation of the perfect supercell, and band edges in the primitive cell, in our DFT code (160 atoms): 28 s on 32 vCPUs (AMD EPYC)."]}